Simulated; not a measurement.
{"material": "amorphous Ta₇₅Zr₂₅ oxide", "family": "optical oxide films and glasses", "design": {"base": "Ta", "second": "Zr", "second_percent": 25, "third": null, "third_percent": 0, "fourth": null, "fourth_percent": 0}, "nominal_atomic_percent": {"O": 70.37, "Ta": 22.22, "Zr": 7.41}, "method": "One cell of this glass, which learned potentials quenched from the melt and DFT then relaxed. One cell's values scatter about the glass's. Springs kept the hot anions from pairing. So fast a quench leaves more disorder than a real glass has, and the composition may really crystallise or unmix. VASP then calculated the cells in r²SCAN+rVV10 at one k-point, without spin. A cell counts as relaxed if no force is over 0.15 eV/Å. A learned potential proposes how the ions follow a strain or a field, and directions in which it slides are pinned. That can leave one cell's modulus a fifth too high. The moduli are Voigt's averages, an upper bound. Neighbours are counted within 1.32 times the cation's usual distance to its three nearest anions, and their means are over the cations. The mean bond length averages each kind of bond's median. The formation energy is from the elements' crystals and molecules, whose runs had their own cutoff and k-meshes, with no correction. The electrons' responses are plain r²SCAN's. The spectrum is of independent electrons on a finer mesh, with the empty bands raised by HSE06's shift. Tauc's line is fitted where α is 30,000 to 200,000 per cm, and no gap is given where it ends well below the cells' lowest transitions. The index is at 633 nm, from ε∞ in a finite field, with that spectrum's dispersion.", "check_against_measurements": {"summary": "Against measurements on dense films and bulk glasses of oxides and oxynitrides, this method's mean error, and its root-mean-square error in a change, were: density 1% low and 5% (45 cases); Young's modulus 18% low and 21% (29 cases); index 1% high and 3% (34 cases); dielectric constant κ 3% low and 37% (76 cases); Tauc gap 13% low and 23% (31 cases, and 1 with no value). Over amorphous materials of all sorts, they were 1% high and 2% for 50 bond lengths, and 1% high and 13% for 53 coordination numbers. No formation energy or thermal conductivity was compared.", "properties": {"density": {"bar": "met", "least_change_taken_as_resolved": "12%"}, "Young's modulus": {"bar": "missed, with an error in a change of 21% (23% among films), against a bar of 11% and 64% for predicting no change", "least_change_taken_as_resolved": "26%"}, "refractive index": {"bar": "missed, with an error in a change of 4.1% among films, against a bar of 3.5% and 19% for predicting no change", "least_change_taken_as_resolved": "7%"}, "dielectric constant κ": {"bar": "missed, with an error in a change of 37% (45% among films), against a bar of 15% and 90% for predicting no change", "least_change_taken_as_resolved": "57%"}, "Tauc gap": {"bar": "missed, with an error in a change of 23%, against a bar of 9% and 39% for predicting no change", "least_change_taken_as_resolved": "26%"}, "mean bond length": {"bar": "missed, with an error in a change of 2.7% among films, against a bar of 2% and 22% for predicting no change", "least_change_taken_as_resolved": "4%"}, "mean coordination number": {"bar": "missed, with an error in a change of 13% (15% among films), against a bar of 10% and 69% for predicting no change", "least_change_taken_as_resolved": "17%"}}}, "atoms_in_the_cell": {"O": 69, "Ta": 22, "Zr": 7}, "density_g_per_cm3": 7.321, "youngs_modulus_gpa": 114.799, "mean_coordination": 5.966, "mean_bond_length_angstrom": 2.016, "formation_energy_ev_per_atom": -3.156, "static_dielectric_constant": 23.83, "refractive_index": 2.165, "tauc_gap_ev": 4.46, "bulk_modulus_gpa": 89.6, "shear_modulus_gpa": 44.618, "electronic_dielectric_constant": 4.492, "hse06_gap_between_levels_at_gamma_ev": 4.405, "failures": [], "structure_from_the_learned_potential": {"cubic_cell_side_angstrom": 11.015, "positions_angstrom": {"O": [[6.272, 4.874, 7.939], [5.786, 0.711, 3.868], [6.553, 10.838, 6.44], [6.267, 2.116, 8.336], [0.173, 6.558, 4.49], [6.841, 5.487, 2.575], [10.907, 6.204, 0.038], [5.933, 6.69, 11.014], [8.376, 7.273, 0.906], [3.459, 4.018, 7.94], [10.475, 4.801, 6.127], [10.661, 8.322, 2.547], [1.986, 5.901, 6.599], [4.607, 6.625, 2.464], [3.256, 5.648, 10.323], [8.301, 10.235, 8.519], [9.347, 8.011, 9.738], [1.297, 3.313, 6.247], [5.294, 3.613, 3.477], [9.309, 10.664, 6.051], [3.561, 0.813, 7.154], [7.644, 2.168, 5.854], [6.683, 3.935, 10.99], [7.597, 0.745, 1.125], [3.14, 4.646, 1.76], [9.095, 4.93, 3.983], [0.766, 8.896, 10.975], [1.314, 3.489, 0.026], [9.407, 9.991, 0.7], [9.909, 6.833, 7.656], [2.597, 6.299, 4.125], [4.946, 11.004, 1.353], [6.801, 7.658, 8.334], [8.342, 7.431, 3.825], [2.52, 9.375, 2.604], [2.498, 10.725, 10.067], [5.05, 2.717, 5.991], [2.038, 6.87, 1.477], [0.3, 9.688, 8.201], [7.694, 6.04, 6.111], [8.518, 1.824, 9.608], [8.157, 5.774, 9.884], [0.726, 4.923, 8.72], [9.408, 4.155, 8.607], [3.617, 2.071, 9.626], [2.295, 1.169, 1.159], [1.654, 8.975, 5.247], [1.082, 2.192, 8.658], [5.192, 5.875, 5.094], [3.651, 8.506, 0.001], [9.914, 1.873, 7.046], [6.228, 8.203, 5.611], [2.972, 9.284, 7.767], [0.081, 0.782, 10.484], [7.723, 10.232, 3.593], [6.768, 9.303, 0.124], [0.431, 4.511, 2.617], [9.115, 4.484, 1.253], [7.795, 2.699, 3.26], [4.136, 10.046, 5.079], [10.654, 10.806, 3.823], [5.82, 8.919, 3.033], [10.492, 2.491, 4.251], [1.677, 7.283, 9.005], [4.25, 6.709, 7.782], [1.285, 0.548, 5.926], [9.881, 2.065, 1.467], [9.596, 8.221, 5.768], [2.664, 3.876, 4.336]], "Ta": [[1.919, 1.722, 10.395], [9.451, 3.406, 2.908], [10.171, 8.296, 0.695], [6.295, 2.362, 4.56], [6.013, 10.002, 4.915], [2.675, 10.251, 6.217], [9.372, 0.94, 0.116], [3.956, 4.906, 3.488], [10.099, 5.899, 9.245], [3.857, 6.81, 0.675], [5.963, 6.405, 6.917], [7.293, 7.771, 10.146], [0.073, 3.307, 7.626], [1.724, 9.139, 9.259], [2.762, 5.73, 8.376], [1.291, 5.016, 5.158], [6.602, 10.36, 1.733], [4.387, 2.33, 7.775], [9.399, 6.224, 5.343], [1.297, 5.002, 1.108], [7.547, 5.368, 0.914], [10.617, 0.932, 5.297]], "Zr": [[9.539, 8.977, 7.68], [6.348, 7.082, 3.757], [7.406, 3.693, 9.201], [1.572, 7.926, 3.521], [3.093, 10.377, 1.064], [9.374, 9.264, 4.076], [7.992, 0.934, 7.494]]}}, "structure_relaxed_by_dft": {"cubic_cell_side_angstrom": 10.909, "positions_angstrom": {"O": [[6.156, 4.732, 7.797], [6.047, 0.581, 3.952], [6.513, 10.591, 6.474], [6.089, 1.982, 8.349], [0.152, 6.484, 4.48], [6.706, 5.443, 2.575], [10.762, 6.182, 0.057], [5.794, 6.603, 0.013], [8.241, 7.221, 0.874], [3.33, 3.954, 7.981], [10.291, 4.656, 6.017], [10.623, 8.343, 2.53], [1.805, 5.407, 6.398], [4.574, 6.708, 2.56], [2.861, 5.797, 10.222], [8.85, 10.079, 8.138], [9.269, 7.843, 9.575], [1.114, 2.912, 5.962], [5.255, 3.432, 3.46], [9.084, 0.127, 5.443], [3.395, 0.674, 7.428], [7.472, 2.42, 6.078], [6.576, 3.846, 10.873], [7.317, 0.872, 0.747], [3.311, 4.781, 1.593], [9.02, 5.019, 3.916], [0.716, 8.761, 10.795], [1.268, 3.486, 0.089], [9.246, 9.897, 0.483], [9.669, 6.622, 7.459], [2.505, 6.04, 4.088], [4.877, 10.831, 1.602], [6.562, 7.518, 8.234], [8.373, 7.573, 3.944], [2.521, 9.323, 2.809], [2.472, 10.638, 10.127], [4.826, 2.474, 5.974], [2.027, 6.909, 1.578], [0.986, 9.777, 8.069], [7.458, 6.14, 5.826], [8.441, 1.729, 9.339], [7.985, 5.701, 9.755], [0.63, 4.829, 8.698], [9.272, 4.069, 8.526], [3.597, 2.093, 9.726], [2.196, 1.24, 1.296], [1.785, 8.609, 5.477], [1.118, 2.248, 8.594], [5.063, 5.639, 5.027], [3.521, 8.423, 0.027], [9.854, 1.83, 6.946], [5.732, 8.045, 5.652], [3.4, 8.999, 7.982], [0.076, 0.793, 10.347], [8.092, 10.183, 2.832], [6.622, 9.209, 10.872], [0.548, 4.695, 2.59], [9.008, 4.527, 1.18], [7.794, 2.647, 3.404], [3.84, 10.229, 5.21], [10.868, 10.893, 3.698], [5.967, 8.936, 3.263], [10.679, 2.812, 3.996], [1.223, 7.291, 8.624], [4.032, 6.565, 7.623], [1.181, 0.351, 5.995], [9.643, 2.072, 1.41], [9.766, 8.373, 5.812], [2.637, 3.65, 4.096]], "Ta": [[1.866, 1.714, 10.371], [9.301, 3.507, 2.831], [10.059, 8.221, 0.724], [6.231, 2.306, 4.663], [5.611, 9.874, 5.009], [2.47, 10.0, 6.576], [9.239, 0.935, 0.023], [3.979, 4.822, 3.482], [9.922, 5.823, 9.149], [3.869, 6.668, 0.762], [5.743, 6.281, 6.832], [7.216, 7.682, 9.954], [0.055, 3.268, 7.497], [2.186, 8.856, 9.422], [2.476, 5.619, 8.132], [1.072, 4.638, 4.748], [6.658, 10.311, 1.581], [4.251, 2.236, 7.833], [9.339, 6.328, 5.378], [1.318, 5.117, 0.968], [7.364, 5.319, 0.878], [10.714, 1.204, 5.123]], "Zr": [[10.173, 8.734, 7.754], [6.431, 7.026, 3.88], [7.266, 3.547, 9.046], [1.601, 7.787, 3.6], [3.023, 10.372, 1.276], [9.421, 9.494, 4.038], [7.991, 0.817, 7.307]]}}, "run_times": ["melt and quench on the learned potential PET-MAD-S 1.6 (with VASP's single points, to correct its pressure), 6 runs (98 to 101 atoms): 5,448 to 6,716 s each on 4 vCPUs (AMD EPYC, Intel Xeon).", "r²SCAN+rVV10 relaxation in VASP, 6 runs (98 to 101 atoms): 386 to 1,982 s each on 16 vCPUs (AMD EPYC, Intel Xeon).", "r²SCAN response to a field in VASP, 4 runs (98 to 101 atoms): 2,167 to 2,618 s each on 16 vCPUs (AMD EPYC).", "r²SCAN+rVV10 force constants in VASP, 4 runs (98 to 101 atoms): 397 to 826 s each on 16 vCPUs (AMD EPYC, Intel Xeon).", "r²SCAN+rVV10 elastic constants in VASP, 6 runs (98 to 101 atoms): 994 to 1,693 s each on 16 vCPUs (AMD EPYC, Intel Xeon).", "HSE06 levels in VASP, 4 runs (98 to 101 atoms): 252 to 282 s each on 16 vCPUs (AMD EPYC).", "r²SCAN optical spectrum in VASP, 4 runs (98 to 101 atoms): 648 to 1,214 s each on 16 vCPUs (AMD EPYC, Intel Xeon).", "r²SCAN response to a field in VASP (again, by damped steps, as the Born charges had missed their sum rule) (98 atoms): 3,393 s on 16 vCPUs (AMD EPYC)."]}